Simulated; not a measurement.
{"formula": "ZnInGaO4", "space_group": "R3m", "property": "point defect", "of": {"defect": "V on Zn's site"}, "method": {"name": "r²SCAN supercell at one k-point, searched from several starting structures in PBEsol, relaxed in VASP, given its energies by single points in our DFT code, corrected for its size, and set against HSE06's band edges, with VASP's changes of energy in a larger supercell of 175 atoms", "program": "VASP 6.6.1 for the supercells' structures, with our DFT code for their energies, our DFT code for the band edges and the permittivity, and pydefect 0.10.1 for the correction", "known_error": "Twenty-nine levels of Ti to Cu, nearly all in tetrahedral semiconductors, were 0.2 eV from measured ones on average, but both in gaps of over 3.5 eV were 0.8 too high; formation energies were 0.5 eV off for Schottky and Frenkel pairs, nearly all in halides, and a like calculation of neutral oxygen vacancies was 0.8 eV off; those tests had no larger supercell. This method failed a later check on 3d metals on a host atom's site, though it would have passed without the cases in Ge. It missed 8 of 35 measured levels, and we allowed at most a fifth. With each missed one put at a band edge, it was off by 19% of the gap on average, and a guess of mid-gap by 23%. That leaves out 10 more, which it hadn't been run for. Of the 19 in hosts other than Ge it missed 1, and was off by 10%, against that guess's 24%. All those tests but the oxygen vacancies' had VASP's energies for the supercells, and not our DFT code's. The cells weren't relaxed again in our DFT code, which would usually change the energies only slightly. A capture's relaxation and emission peak are more sensitive to that."}, "notes": ["Charges from +3 to +1 were calculated, in a supercell of 63 atoms whose images lie 9.9 Å apart. There, at one mean-value k-point, away from Γ, VASP relaxed 15 defect structures with PBEsol, and then, with r²SCAN, the best at each charge that the defect held. A relaxation stops, often at its first step in the second functional, once it is predicted to gain under 4 meV more in the first or 8 meV in the second, and that gain is counted. One that runs out of steps may have up to 50 meV left. The size correction (after Kumagai and Oba) uses a static permittivity of 9.4 to 13.0 by axis.", "Where V has a partly filled d or f shell, its levels are less sure, since r²SCAN misplaces such a shell.", "The remaining notes are on the crystal's structure and ground state.", "The gap of an oxide of Zn, Cd, In or tetravalent Sn in r²SCAN is often half the real one."], "caution": "Some of these results are doubtful; see the notes after them.", "structure": {"cell": {"a": 3.311, "c": 25.764}, "sites": [["Zn", "3a", 0, 0, 0], ["In", "3a", 0, 0, 0.2157], ["Ga", "3a", 0, 0, 0.4316], ["O", "3a", 0, 0, 0.0977], ["O", "3a", 0, 0, 0.3553], ["O", "3a", 0, 0, 0.5074], ["O", "3a", 0, 0, 0.9235]], "relaxed_in": "r²SCAN", "starting_structure": "a calculated one from the Materials Project"}, "values": {"host_band_gap_eV": 3.01, "stable_charges": [3, 2, 1, 0], "further_charges_may_be_stable": true, "transition_levels": [{"charges": "+3/+2", "above_valence_band_eV": 1.96, "below_conduction_band_eV": 1.05}, {"charges": "+2/+1", "above_valence_band_eV": 2.38, "below_conduction_band_eV": 0.63}, {"charges": "+1/0", "above_valence_band_eV": null, "below_conduction_band_eV": null}], "formation_energy_with_fermi_level_at_valence_band_top_eV": {"+3": -7.03, "+2": -5.08, "+1": -2.69, "0": null}, "formation_energy_with_fermi_level_in_mid_gap_eV": -2.52, "growth_for_these_energies": {"favours_the_defect": "most", "chemical_potentials_from_elements_at_0_K_eV": {"V": -2.17, "Zn": -0.21}, "in_equilibrium_with": ["the phases into which the crystal would decompose, in its place", "solid In₂O₃ from the Materials Project", "solid ZnO from the Materials Project", "solid InO from Alexandria", "solid ZnV₂O₄ from the Materials Project"]}, "unpaired_electrons": {"+3": 0, "+2": 1, "+1": 2}, "capture_of_a_carrier": {"charge_before": 2, "captures": "hole", "zero_phonon_line_eV": 1.96, "relaxation_energy_eV": 1.08, "mean_phonon_energy_meV": 66, "huang_rhys_factor": 16.4, "classical_barrier_to_nonradiative_capture_eV": 0.18, "emission_peak_if_radiative_eV": 0.88, "emission_width_at_300_K_eV": 0.68}}, "ground_state": {"method": "r²SCAN", "program": "our DFT code", "energy_above_hull_meV_per_atom": 22, "magnetic_order": "none"}, "notes_on_the_results": {"notes": ["Aligned by the mean electrostatic potential, HSE06's valence-band top lies 0.96 eV below r²SCAN's, and its conduction-band bottom 0.29 eV above r²SCAN's, whose gap is 1.76 eV with the supercell's settings. Unless it is said below, a deep level stays put while those edges move, so its depth changes by that edge's shift.", "The formation energies and levels are from single points in our DFT code with r²SCAN, at the same k-point, on the structures that VASP relaxed: the perfect cell's and the defect's at charges of +3, +2 and +1. The elements' energies are our DFT code's too, as the chemical potentials are. The structures, the spins, the orbitals that decide which states count, the band masses, the changes in the larger supercell and the relaxation that follows a capture are VASP's. So are r²SCAN's own gap and band edges above, and the energy by which the perfect crystal traps a carrier, which therefore compares only roughly with the energies here.", "With r²SCAN, VASP also relaxed the states that are stable or nearly so in a larger supercell, of 175 atoms whose images lie 12.8 Å apart, and corrected them likewise. That changed their energies by −0.21 eV at +3, −0.06 eV at +2 and −0.03 eV at +1. The results include those changes, while the structures, the relaxation that follows a capture and any other state's energy are the first cell's. Counting from the valence-band top, the first cell alone gave (+3/+2) at 1.81 eV; (+2/+1) at 2.36 eV; (+1/0) not settled. A still larger cell might move (+3/+2) and the formation energy by up to as much again, either way.", "The level (+1/0) isn't given: a further electron may well be held like the one before it, but this method can't show how deeply. It isn't known whether the defect can turn negative.", "At a charge of +3, it has 4 O at 1.74 to 1.77 Å, where Zn had 4 O at 1.99 Å. At a charge of +2, with one unpaired electron and 91% of the atoms' spin on one V, it has 4 O at 1.80 to 1.90 Å, where Zn had 4 O at 1.99 Å. At a charge of +1, with two unpaired electrons and 95% of the atoms' spin on one V, it has 5 O at 1.92 to 2.20 Å, where Zn had 4 O at 1.99 Å.", "These energies put the crystal 22 meV per atom above its competing phases of other formulas, which is within the functional's error, so it is taken as level with them, which narrows the chemical potentials' range or fixes them.", "At a charge of +2 the defect can capture a hole from the valence-band top, which frees 1.96 eV. The atoms then move, by 2.3 amu^½ Å in mass-weighted distance, and give 1.08 eV to phonons, so the emission peaks at 0.88 eV. Of that relaxation, 0.39 eV is the correction for the cell's size, mostly for the ions' polarisation beyond it. The motion and its forces are only those within the cell. By the forces that set off that motion, the phonons' mean energy is 66 meV, and so the Huang–Rhys factor is 16. That makes the band 0.63 eV wide at half its height in the cold, and 0.68 eV at 300 K. The two states' parabolas cross 0.18 eV up, which is the classical barrier to capture without light. Any error in HSE06's gap passes into these energies. Stiff modes rule the phonons' mean energy, so the Huang–Rhys factor is a lower bound. This isn't the light of a transition within V's own d or f shells, which wasn't calculated. The hole is taken from its band's edge, though by this method it first traps itself in this crystal, by perhaps 0.25 eV, which would lower the zero-phonon line by as much. In our tests in GaN, this method's emission peaks were 0.15 to 0.9 eV too low.", "These numbers aren't settled, and are only for information. With the Fermi level at the valence-band top, the formation energy came out at 0.29 eV or less at a charge of 0. A bound isn't a run's energy, but that of the next charge with a weakly bound carrier added.", "O₂ is taken as no richer than at 1000 K and 1 bar, and all else is at 0 K. With the Fermi level less than 2.69 eV above the valence-band top its energy is below zero, so it would form until it had pushed the Fermi level back.", "The size correction reaches 1.9 eV in the first supercell, so the energy at a charge of +3 is less sure. Only the nearest neighbours are listed, so longer bonds may be left out. HSE06 often makes so wide a gap too narrow, by a few tenths of an eV or, in the widest, by over 2 eV, so levels may lie further from one edge or both than is given, and one just inside the true gap may be missed. The edges' error also passes into the formation energies of charged states, and of those with a shallow or localised carrier.", "The functionals r²SCAN and HSE06 agree that this defect can turn positive (a donor level), and that it is stable at a charge of +3, +2, +1 and 0. A level counts here however deep it is, and needn't dope the crystal. Further charges may be stable in each. Of the levels that can be compared, (+3/+2) differs most: r²SCAN and HSE06 put it 65% and 47% of the way up their gaps, and differ by 18% of the gap. Levels that aren't settled in r²SCAN or HSE06 are left out of this comparison, and the functionals may differ more on those. These results aren't independent: the hybrid starts from r²SCAN's structures and spins and tries no other charge, and r²SCAN takes HSE06's band edges. The defect wasn't calculated in DD-RSH-CAM. The programs differ too, since r²SCAN's energies are our DFT code's and a hybrid's are VASP's, which can account for part of any disagreement. In r²SCAN, the two programs put this defect's levels up to 0.12 eV apart, or 4.0% of the gap."]}, "run_times": {"this_property": ["Our DFT code, r²SCAN single point, 5 runs: from 4 s (7 atoms, 121 k-points) to 1.8 min (63 atoms, 1 k-point, spin-polarised, charged cell) on 4 vCPUs, summing to 4.0 min.", "Our DFT code, HSE06 single point with band energies (7 atoms, 121 k-points, bands at 3 k-points): 31 s on 16 vCPUs (AMD EPYC).", "Our DFT code, r²SCAN single point with band energies (7 atoms, 432 k-points, bands at 4 k-points): 5 s on 4 vCPUs (AMD EPYC).", "Our DFT code, r²SCAN DFPT Γ-point phonons, permittivity and Born charges with their ground state (7 atoms, 256 k-points, further k-points of its own for the field's response): 15 s on 16 vCPUs (AMD EPYC).", "pydefect, finite-size charge corrections, 23 runs: 2 to 3 s each on 4 vCPUs, summing to 51 s.", "Its runs, timed or not, include those on the perfect crystal, and any on an element, but not those behind its hull of competing phases."]}}